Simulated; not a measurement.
{"material": "amorphous B₅₉La₂₃Ti₁₈ oxide", "family": "silicate glasses and oxynitrides", "design": {"base": "B", "second": "Ti", "second_percent": 18, "third": "La", "third_percent": 23, "fourth": null, "fourth_percent": 0, "nitrogen": 0}, "nominal_atomic_percent": {"B": 22.78, "La": 8.88, "O": 61.39, "Ti": 6.95}, "method": "One cell of this glass, which learned potentials quenched from the melt and DFT then relaxed. One cell's values scatter about the glass's. Springs kept the hot anions from pairing. So fast a quench leaves more disorder than a real glass has, and the composition may really crystallise or unmix. VASP then calculated the cells in r²SCAN+rVV10 at one k-point, without spin. A cell counts as relaxed if no force is over 0.15 eV/Å. A learned potential proposes how the ions follow a strain or a field, and directions in which it slides are pinned. That can leave one cell's modulus a fifth too high. The moduli are Voigt's averages, an upper bound. Neighbours are counted within 1.32 times the cation's usual distance to its three nearest anions, and their means are over the cations. The mean bond length averages each kind of bond's median. The formation energy is from the elements' crystals and molecules, whose runs had their own cutoff and k-meshes, with no correction. The electrons' responses are plain r²SCAN's. The spectrum is of independent electrons on a finer mesh, with the empty bands raised by HSE06's shift. Tauc's line is fitted where α is 30,000 to 200,000 per cm, and no gap is given where it ends well below the cells' lowest transitions. The index is at 633 nm, from ε∞ in a finite field, with that spectrum's dispersion.", "check_against_measurements": {"summary": "Against measurements on dense films and bulk glasses of oxides and oxynitrides, this method's mean error, and its root-mean-square error in a change, were: density 1% low and 5% (45 cases); Young's modulus 18% low and 21% (29 cases); index 1% high and 3% (34 cases); dielectric constant κ 3% low and 37% (76 cases); Tauc gap 13% low and 23% (31 cases, and 1 with no value). Over amorphous materials of all sorts, they were 1% high and 2% for 50 bond lengths, and 1% high and 13% for 53 coordination numbers. No formation energy or thermal conductivity was compared.", "properties": {"density": {"bar": "met", "least_change_taken_as_resolved": "12%"}, "Young's modulus": {"bar": "missed, with an error in a change of 21% (23% among films), against a bar of 11% and 64% for predicting no change", "least_change_taken_as_resolved": "26%"}, "refractive index": {"bar": "missed, with an error in a change of 4.1% among films, against a bar of 3.5% and 19% for predicting no change", "least_change_taken_as_resolved": "7%"}, "dielectric constant κ": {"bar": "missed, with an error in a change of 37% (45% among films), against a bar of 15% and 90% for predicting no change", "least_change_taken_as_resolved": "57%"}, "Tauc gap": {"bar": "missed, with an error in a change of 23%, against a bar of 9% and 39% for predicting no change", "least_change_taken_as_resolved": "26%"}, "mean bond length": {"bar": "missed, with an error in a change of 2.7% among films, against a bar of 2% and 22% for predicting no change", "least_change_taken_as_resolved": "4%"}, "mean coordination number": {"bar": "missed, with an error in a change of 13% (15% among films), against a bar of 10% and 69% for predicting no change", "least_change_taken_as_resolved": "17%"}}}, "atoms_in_the_cell": {"B": 23, "La": 9, "O": 62, "Ti": 7}, "density_g_per_cm3": 3.896, "youngs_modulus_gpa": 82.886, "mean_coordination": 4.641, "mean_bond_length_angstrom": 1.968, "formation_energy_ev_per_atom": -3.038, "bulk_modulus_gpa": 65.813, "shear_modulus_gpa": 32.124, "failures": [], "structure_from_the_learned_potential": {"cubic_cell_side_angstrom": 10.621, "positions_angstrom": {"B": [[2.286, 9.342, 9.845], [7.405, 9.586, 8.542], [8.925, 0.663, 9.609], [9.128, 9.315, 6.701], [6.449, 1.258, 9.185], [2.133, 10.032, 4.409], [5.477, 2.001, 3.303], [6.21, 7.894, 3.954], [4.409, 6.875, 6.769], [2.733, 1.476, 8.231], [7.089, 4.909, 10.166], [8.991, 5.521, 2.674], [10.018, 7.134, 1.08], [2.784, 5.967, 3.922], [3.999, 6.447, 10.266], [3.871, 10.074, 0.775], [3.82, 8.213, 3.897], [10.119, 3.314, 3.191], [5.811, 7.582, 8.875], [5.602, 10.418, 2.444], [7.763, 0.977, 5.773], [2.868, 4.872, 9.023], [8.37, 7.469, 5.348]], "La": [[5.343, 4.84, 2.33], [4.696, 3.338, 6.366], [4.87, 10.029, 6.531], [0.907, 0.687, 1.64], [7.248, 8.209, 0.971], [1.747, 4.503, 1.427], [9.986, 5.602, 9.059], [0.29, 1.441, 5.703], [1.249, 8.118, 6.567]], "O": [[10.212, 9.999, 7.143], [3.601, 9.415, 10.184], [7.682, 5.89, 0.275], [0.915, 5.831, 7.217], [3.835, 3.271, 1.083], [8.527, 1.607, 6.76], [3.118, 6.239, 9.196], [7.862, 5.128, 3.317], [6.917, 8.339, 9.167], [3.079, 0.338, 1.317], [6.254, 7.207, 2.813], [8.969, 2.821, 3.764], [2.987, 4.762, 3.381], [7.691, 4.63, 8.926], [10.277, 0.743, 9.731], [4.915, 0.734, 3.178], [8.579, 0.437, 4.775], [7.862, 9.343, 7.206], [6.006, 4.208, 0.008], [3.922, 4.064, 8.723], [10.072, 4.638, 2.646], [3.829, 1.268, 7.478], [10.152, 3.963, 5.626], [7.961, 1.616, 9.528], [4.947, 3.012, 4.019], [9.168, 0.726, 1.827], [5.46, 7.418, 7.593], [0.681, 2.706, 3.194], [3.765, 6.887, 3.632], [9.371, 8.378, 5.684], [9.218, 6.811, 2.221], [6.925, 10.145, 2.631], [4.444, 5.639, 6.298], [5.052, 9.657, 1.414], [0.995, 10.573, 3.913], [8.655, 6.178, 5.565], [5.072, 8.703, 4.256], [1.263, 9.304, 0.149], [2.224, 3.431, 6.035], [5.22, 7.082, 10.012], [6.633, 2.257, 2.584], [2.734, 8.991, 3.696], [2.508, 10.313, 5.677], [3.551, 7.877, 6.418], [1.788, 9.304, 8.581], [6.23, 2.398, 8.254], [7.178, 7.97, 4.909], [10.212, 7.8, 8.478], [5.606, 1.385, 10.306], [8.528, 9.955, 9.464], [6.417, 0.979, 5.701], [3.729, 6.016, 0.871], [9.897, 3.238, 8.446], [1.424, 1.488, 7.78], [2.775, 1.87, 9.559], [1.626, 4.369, 9.353], [0.282, 6.266, 0.566], [6.377, 10.586, 8.55], [0.547, 2.753, 0.447], [9.63, 8.289, 0.464], [1.66, 6.27, 4.657], [7.302, 3.862, 6.257]], "Ti": [[8.454, 4.403, 5.028], [4.548, 2.856, 10.173], [0.76, 2.535, 9.312], [8.05, 1.078, 3.048], [10.496, 9.246, 9.415], [7.948, 3.001, 7.927], [1.178, 4.799, 5.796]]}}, "structure_relaxed_by_dft": {"cubic_cell_side_angstrom": 10.64, "positions_angstrom": {"B": [[2.293, 9.349, 9.864], [7.431, 9.592, 8.533], [8.947, 0.652, 9.627], [9.145, 9.343, 6.668], [6.449, 1.243, 9.209], [2.127, 10.043, 4.445], [5.485, 2.019, 3.325], [6.253, 7.883, 3.942], [4.431, 6.931, 6.747], [2.732, 1.499, 8.225], [7.088, 4.917, 10.193], [9.02, 5.554, 2.718], [10.019, 7.127, 1.066], [2.786, 6.004, 3.928], [4.003, 6.454, 10.251], [3.88, 10.089, 0.773], [3.865, 8.236, 3.952], [10.134, 3.316, 3.215], [5.82, 7.62, 8.862], [5.6, 10.437, 2.463], [7.734, 1.002, 5.784], [2.842, 4.861, 9.02], [8.437, 7.442, 5.358]], "La": [[5.365, 4.861, 2.311], [4.742, 3.366, 6.399], [4.856, 10.07, 6.551], [0.905, 0.652, 1.679], [7.256, 8.237, 0.958], [1.742, 4.512, 1.411], [9.988, 5.617, 9.013], [0.273, 1.416, 5.719], [1.237, 8.14, 6.563]], "O": [[10.226, 10.042, 7.102], [3.616, 9.425, 10.192], [7.652, 5.906, 0.301], [0.915, 5.861, 7.224], [3.824, 3.267, 1.073], [8.515, 1.621, 6.763], [3.094, 6.228, 9.2], [7.891, 5.174, 3.376], [6.949, 8.341, 9.165], [3.078, 0.35, 1.285], [6.252, 7.226, 2.774], [8.976, 2.83, 3.782], [2.958, 4.807, 3.347], [7.698, 4.645, 8.949], [10.305, 0.727, 9.74], [4.925, 0.747, 3.202], [8.534, 0.433, 4.781], [7.881, 9.358, 7.188], [6.012, 4.189, 0.003], [3.906, 4.049, 8.751], [10.107, 4.661, 2.708], [3.836, 1.301, 7.474], [10.193, 3.93, 5.667], [7.979, 1.602, 9.549], [4.968, 3.051, 4.032], [9.178, 0.727, 1.813], [5.426, 7.565, 7.58], [0.664, 2.679, 3.206], [3.788, 6.911, 3.674], [9.411, 8.398, 5.662], [9.245, 6.834, 2.23], [6.929, 10.169, 2.634], [4.546, 5.68, 6.331], [5.042, 9.665, 1.439], [0.965, 10.542, 3.939], [8.751, 6.167, 5.663], [5.136, 8.705, 4.291], [1.277, 9.3, 0.163], [2.286, 3.502, 6.088], [5.228, 7.079, 9.978], [6.644, 2.263, 2.597], [2.794, 9.043, 3.74], [2.472, 10.349, 5.72], [3.538, 7.891, 6.352], [1.772, 9.322, 8.601], [6.234, 2.401, 8.3], [7.252, 7.882, 4.859], [10.212, 7.831, 8.481], [5.606, 1.35, 10.336], [8.549, 9.961, 9.464], [6.383, 1.026, 5.725], [3.747, 6.024, 0.846], [9.879, 3.214, 8.497], [1.42, 1.515, 7.775], [2.767, 1.861, 9.564], [1.589, 4.35, 9.331], [0.226, 6.228, 0.525], [6.395, 10.591, 8.549], [0.61, 2.711, 0.465], [9.655, 8.305, 0.463], [1.671, 6.301, 4.689], [7.346, 3.88, 6.311]], "Ti": [[8.493, 4.408, 5.074], [4.554, 2.842, 10.19], [0.764, 2.517, 9.339], [8.062, 1.088, 3.047], [10.522, 9.253, 9.455], [7.972, 2.993, 7.984], [1.188, 4.81, 5.808]]}}, "run_times": ["melt and quench on the learned potential PET-MAD-S 1.6 (with VASP's single points, to correct its pressure), 6 runs (101 atoms): 6,367 to 11,726 s each on 4 vCPUs (AMD EPYC).", "r²SCAN+rVV10 relaxation in VASP, 6 runs (101 atoms): 292 to 1,205 s each on 16 vCPUs (AMD EPYC, Intel Xeon).", "r²SCAN response to a field in VASP, 4 runs (101 atoms): 1,149 to 3,119 s each on 16 vCPUs (AMD EPYC, Intel Xeon).", "r²SCAN+rVV10 force constants in VASP, 4 runs (101 atoms): 716 to 1,346 s each on 16 vCPUs (AMD EPYC, Intel Xeon).", "r²SCAN+rVV10 elastic constants in VASP, 6 runs (101 atoms): 1,194 to 2,517 s each on 16 vCPUs (AMD EPYC, Intel Xeon).", "HSE06 levels in VASP, 4 runs (101 atoms): 161 to 264 s each on 16 vCPUs (AMD EPYC, Intel Xeon).", "r²SCAN optical spectrum in VASP, 4 runs (101 atoms): 643 to 777 s each on 16 vCPUs (AMD EPYC, Intel Xeon)."]}